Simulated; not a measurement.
{"film": "amorphous InGaZnO₄ of low density (4.75 g/cm³)", "defect": "two H in an oxygen vacancy", "method": "Plane-wave PAW DFT in VASP 6.6.1, with the potentials In_d, Ga_d_GW, Zn, O and H, at 450 eV, in a periodic amorphous cell of about 72 metal atoms, made self-consistent at the one k-point (¼, ¼, ¼). Each run begins with a rough one in PBEsol, which in a charged cell gives a BRMIX warning, as it starts from neutral atoms. Every run is a single point at a structure that r²SCAN relaxed in our DFT code, in a cell that a learned potential had quenched. A defect's structure is a minimum from a search about one site. It needn't be the lowest there, nor its charge the stable one. The cell has one defect for about 100 O, and a uniform background cancels any charge. Its O are matched to the perfect film's by the least movement, which also names any vacant site, and a distance from the defect is from the nearest of that site and its H. r²SCAN and LAK are meta-GGAs, and HSE06 is a screened hybrid. A hyperfine coupling, as ESR or ENDOR sees it, is between the cell's one unpaired electron and a nucleus, with the atoms at rest, scalar relativity and no spin–orbit coupling. It has an isotropic (Fermi contact) part and a dipolar one, and its principal values include both. The core's polarisation is included for O, and left out for the metals. The nuclear g-factors are 5.586 for ¹H, −0.758 for ¹⁷O, 1.231 for ¹¹⁵In, 1.344 for ⁶⁹Ga and 0.350 for ⁶⁷Zn, from PySCF's table. An atom's spin is that within its own sphere, so the atoms' spins add up to less than one, and H's small sphere holds only about 37% of a neutral H atom's. The spread is the share of the atoms over which the spin lies, by the participation ratio of their spins' sizes. The pattern's standard deviation is that in field of all the ESR lines together, resolved splittings included, from the couplings of all the cell's In, Ga and H, taken as those isotopes, over all directions, at a g of 2 and in a much greater field. It isn't one line's width, and where one nucleus gives most of it, ESR may see separate lines. In, Ga and Zn count as bonded to O within 2.65, 2.35 and 2.5 Å, and to H within 2.45, 2.2 and 2.25, and H to O within 1.3. Sites with no such form, which can be most of them, give no value. Two sites that lead to one form count once, and a quantity is over those that have it in all its methods.", "film's_making": "The film is modelled by 8 cubic, periodic and stoichiometric cells of 168 atoms, with no surface and no hydrogen of their own. A learned potential cooled each from a melt, at 10 K/ps from 1,900 to 700 K, in a swollen box that it then released, which left it less dense, with wider voids. r²SCAN relaxed the cells to zero pressure, though a cube keeps a shear stress of about 1 GPa, and aged them: it put a vacancy (neutral, and +2) or a proton at each O, or a hydride beside each metal atom, relaxed, undid that and relaxed again, and kept any form that was over 0.04 eV lower with no O–O or metal–metal bond. A wider search can still find lower ones. A sputtered or ALD film isn't made so, and its structure may differ.", "known_errors": "Such a form is almost never the stable one, and many sites have none. Of about 2,100, 99% lay over the mean of the two neighbouring charges in HSE06, and a neutral H atom by 1.7 to 3.2 eV. In eight small radicals in r²SCAN, each element's largest principal values were on average within 3% of those of PySCF with all electrons. In another, whose spin lies in a p orbital of O, r²SCAN's isotropic part there was 50% too large, and HSE06's 4%. At a Zn with spin in its d shell, the core's term that is left out can exceed the isotropic coupling. In six defects' cells in r²SCAN, four k-points moved the largest isotropic coupling by at most 3%, though in three the gap closed, so a larger cell, which wasn't tried, might not hold the electron so. LAK's and HSE06's values are at r²SCAN's structure, and would differ at their own. No second code has repeated a film.", "lab_check": "Against the largest principal values at ten nuclei, of interstitial Zn in ZnSe, H in CaF₂, muonium in MgO and the radicals ZnH, GaO and InO, HSE06's median miss was 5%, with eight within 30%, which passes our bars of 15% and three quarters. r²SCAN's was 5%, and LAK's 6%. But the only Ga and In among them, in GaO and InO, were 46 and 68% too small in HSE06, 30 and 44% in r²SCAN, and 10 and 12% in LAK. We found no measured coupling of a vacancy, or in a film.", "summary_of": "Hyperfine couplings", "density_g/cm³": 4.75, "cells": 4, "¹H's isotropic coupling at an H that isn't a hydroxyl's at charge +1 (with a neutral H atom or a hole on O), in MHz": {"values": 4, "how_many_of_those_are_of_a_form_that": {"relaxes to another structure in HSE06": 2, "relaxes to another structure in HSE06, and ionises": 2}, "mean": {"r²SCAN": 584, "LAK": 581, "HSE06": 590}, "standard_deviation": {"r²SCAN": 568, "LAK": 563, "HSE06": 583}, "least": {"r²SCAN": 21, "LAK": 17, "HSE06": 21}, "most": {"r²SCAN": 1088, "LAK": 1086, "HSE06": 1104}}, "¹H's isotropic coupling at an H that isn't a hydroxyl's at charge +1 (with one electron trapped on metals), in MHz": {"values": 4, "how_many_of_those_are_of_a_form_that": {"relaxes to another structure in HSE06": 2}, "mean": {"r²SCAN": 82, "LAK": 82, "HSE06": 82}, "standard_deviation": {"r²SCAN": 122, "LAK": 123, "HSE06": 124}, "least": {"r²SCAN": 3, "LAK": 4, "HSE06": 3}, "most": {"r²SCAN": 261, "LAK": 264, "HSE06": 263}}}